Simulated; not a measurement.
{"formula": "Rb2AcBiSe4", "space_group": "P2/m", "property": "refractive index and optical absorption", "method": {"name": "r²SCAN+rVV10 by independent particles, moved to HSE06's gap, without excitons, local fields, phonons or spin–orbit coupling", "program": "dft", "known_error": "In our tests on 54 crystals with direct gaps over 1.2 eV, it missed the refractive index measured below the gap by 3% on average, while Abbe numbers were about a quarter too high, and absorption near the edge was often only half the measured."}, "notes": ["If p, d or f levels of Bi form a band edge, spin–orbit coupling mixes them, which can shrink the spread between polarisations.", "The onsets share the error of HSE06's gap. In our tests on 56 compounds of Tl, Pb or Bi, HSE06 without spin–orbit coupling missed the measured gap by 0.5 eV on average, and was usually too wide.", "Coordinates of k are in the reciprocal axes of the conventional cell.", "The remaining notes are on the crystal's structure and ground state.", "Without spin–orbit coupling, the gap in r²SCAN+rVV10 of a compound of Pb, Bi or Po can be far wider than the real one, as it is in PbTe and Bi₂Te₃.", "With spin–orbit coupling a gap in r²SCAN+rVV10 is usually too narrow, so it needn't be nearer the real one than the gap without."], "caution": "Some of these results are doubtful; see the notes after them.", "structure": {"cell": {"a": 7.669, "b": 4.441, "c": 8.342, "beta": 107.87}, "sites": [["Rb", "1a", 0, 0, 0], ["Rb", "1e", 0.5, 0.5, 0], ["Bi", "1f", 0, 0.5, 0.5], ["Ac", "1g", 0.5, 0, 0.5], ["Se", "2m", 0.2248, 0, 0.7061], ["Se", "2n", 0.2525, 0.5, 0.2893]], "relaxed_in": "r²SCAN+rVV10", "starting_structure": "a calculated one from the Alexandria database"}, "values": {"refractive_index_at_long_wavelengths": 2.52, "electronic_permittivity": 6.37, "refractive_index_at_589_nm": 2.8, "refractive_index_at_589_nm_by_polarisation": {"nearly perpendicular to the ab plane": 2.6, "at 4° from a": 2.82, "along b": 2.97}, "birefringence_at_long_wavelengths": 0.218, "birefringence_at_589_nm": 0.363, "abbe_number": null, "onset_of_direct_absorption_at_1_per_μm_eV": 2.66, "onset_above_band_gap_eV": 0.32, "onset_of_direct_absorption_at_10_per_μm_eV": 2.95, "direct_absorption_at_589_nm_per_μm": 0, "efficiency_of_an_ideal_solar_cell_0.5_μm_thick_by_direct_absorption_percent": 8.9}, "ground_state": {"method": "r²SCAN+rVV10", "program": "dft", "energy_above_hull_meV_per_atom": 11, "magnetic_order": "none"}, "notes_on_the_results": {"notes": ["Every transition is moved up by 0.33 eV, which makes the least direct gap 2.52 eV, as in HSE06. The band gap in HSE06 is 2.34 eV, and without phonons nothing is absorbed between the two.", "The transition across r²SCAN+rVV10's least direct gap, at the zone-boundary point k = (0.5, 0, 0), is allowed: its Kane energy 2|p|²/m is 1.26 eV, as a mean over polarisations.", "Some polarisation reaches 1 per μm at 2.54 eV, and at 2.85 eV all of them do, a spread of 0.31 eV. The first polarisation lies perpendicular to the bc plane and the last at 12° from c, 80° apart.", "Up to 10 eV, the mean ε₂, smoothed by 0.1 eV, has peaks of 14 at 4.2 eV and 5.7 at 7.4 eV.", "The mean index rises by 0.3245 from 656 to 486 nm, for an Abbe number of 5.6, which doesn't count, since the crystal absorbs at or near those wavelengths.", "Sunlight (AM1.5G) offers 8.4 mA/cm² above the band gap of 2.34 eV, of which a film 500 nm thick on a mirror, with no reflection at its front, absorbs 4.8 by direct transitions. With only the radiative loss of a perfect absorber with that gap, a film's efficiency would be 8.9%.", "Spin–orbit coupling, which is left out, narrows the least direct gap by 0.49 eV, and may move the onsets by as much. The absorption at 589 nm could then be much stronger. A solar cell's efficiency could be far from this one."]}, "run_times": {"this_property": ["HSE06 single point with band energies (8 atoms, 45 k-points, bands at 8 k-points): 33 s on 16 vCPUs (AMD EPYC).", "r²SCAN+rVV10 single point with independent-particle optics, 2 runs (8 atoms, 72 k-points): 37 s (1 k-point for the optics, 29 empty bands) and 5.2 min (59 empty bands, k·p interpolation between the k-points) on 4 vCPUs.", "Together these used 32 vCPU-minutes."]}}